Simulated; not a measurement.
{"formula": "MnF2", "space_group": "P4_2/mnm", "property": "relaxed structure and ground state", "method": {"name": "rVV10", "program": "VASP 6.6.1", "in_general": "The crystal is relaxed with density functional theory in VASP, a plane-wave PAW code, using rVV10, a nonlocal van der Waals functional, with spin. DFT starts from a learned potential's guess (PET-MAD or PET-OMat) where that lies near the starting structure, and from the starting structure too where the guess goes far. A few collinear magnetic orders are tried wherever a moment survives, and the relaxation keeps the starting symmetry unless such an order lowers it. All this is at 0 K, for perfectly ordered crystals, without zero-point energy, spin–orbit coupling or a Hubbard U. VASP gives the energies, forces and stresses, and our own optimiser moves the atoms and the cell, with the stress corrected for the finite cutoff.", "caveats": ["This functional's exchange is a GGA's, which makes a magnetic insulator's gap far too narrow, or closes it. In our test rev-vdW-DF2 gave NiCl₂ 1.0 eV, where HSE06 gave 4.2."]}, "notes": ["This functional's exchange is a GGA's, which makes a magnetic insulator's gap far too narrow, or closes it. In our test rev-vdW-DF2 gave NiCl₂ 1.0 eV, where HSE06 gave 4.2."], "structure": {"cell": {"a": 4.895, "c": 3.329}, "sites": [["Mn", "2a", 0, 0, 0], ["F", "4f", 0.303, 0.303, 0]], "relaxed_in": "rVV10", "starting_structure": "a measured one from the Crystallography Open Database", "before_relaxation": {"space_group": "P4_2/mnm", "cell": {"a": 4.874, "c": 3.311}, "sites": [["Mn", "2a", 0, 0, 0], ["F", "4f", 0.3053, 0.3053, 0]]}}, "values": {"volume_Å3_per_atom": 13.29, "density_g_per_cm3": 3.87, "formation_energy_eV_per_atom": -2.438, "band_gap_eV": 1.8, "least_direct_gap_eV": 1.9, "magnetic_order": "antiferromagnetic", "net_spin_moment_μB_per_formula_unit": 0.0, "largest_atomic_spin_moment_μB": 4.12}, "measured": ["Measured at an unlisted temperature: a = 4.874 Å and c = 3.311 Å (Baur and Khan, Acta Crystallographica B, 1971; COD 9007535). The relaxed volume is 1.4% larger. In the measured cell, the relaxed fractional coordinates put every atom within 0.02 Å of its measured place."], "notes_on_the_results": {"notes": ["Relaxed MnF₂: space group P4_2/mnm, 6 atoms in the primitive cell, 13.29 Å³ per atom, 3.87 g/cm³", "Neighbours: Mn has 6 F (2 at 2.10 and 4 at 2.15 Å) [MnF₆ octahedron, angles 79 to 101°]. F has 3 Mn (1 at 2.10 and 2 at 2.15 Å). The shortest Mn–Mn distance is 3.33 Å.", "Formation energy: −2.438 eV per atom, from antiferromagnetic γ-Mn (space group I4/mmm, not its usual form) and F₂ molecules.", "Magnetism: antiferromagnetic, with no net moment. Spins are parallel out to 3.33 Å, and opposed in all of the Mn–Mn pairs at 3.84 Å and in none at 4.89 Å. The spins form alternating (100) layers, 2.4 Å apart. The moments within atomic spheres, whose radii are about 0.4 of each atom's shortest bond and so grow with it, are Mn ±4.12, F ±0.03 μB.", "This is the lowest state found from nine collinear starts. On the structure relaxed from parallel spins, rougher runs with fewer k-points give the states these energies in meV per Mn, by the share of Mn–Mn pairs that are opposed: this order (none at 3.35 Å, all at 3.85 Å and none at 4.91 Å), −62; half at 3.35 Å, 3/4 at 3.85 Å and none at 4.91 Å, −48; all at 3.35 Å, half at 3.85 Å and none at 4.91 Å, −37; all at 3.35 Å, half at 3.85 Å and half at 4.91 Å, −37; parallel, 0. With each relaxed and with the full k-points, this state lies 64 meV per Mn below parallel spins. The list leaves out further states, from −35 up.", "Band gap (rVV10): 1.80 eV, indirect, from a point near k = (0.31, 0.31, 0.49) to Γ. The least direct gap is 1.90 eV, at Γ. Here k is in the reciprocal axes of the conventional cell."]}, "run_times": {"this_calculation": ["VASP, rVV10 single point, 12 runs (spin-polarised): from 34 s (6 atoms, 175 k-points, light settings) to 1.7 min (12 atoms, 64 k-points, light settings) on 16 vCPUs (AMD EPYC), summing to 13 min.", "VASP, rVV10 single point, 2 runs (24 atoms, 32 k-points, spin-polarised, light settings): 2.3 to 3.0 min each on 32 vCPUs (AMD EPYC).", "The learned potential PET-OMat, finite-difference Hessian to precondition DFT's relaxation, 2 runs (6 atoms): 11 to 13 s each on 4 vCPUs (AMD EPYC).", "VASP, rVV10 relaxation, 2 runs (6 atoms, spin-polarised): 85 s (54 k-points, 3 steps) and 2.1 min (175 k-points, 4 steps) on 16 vCPUs.", "VASP, rVV10 single point with band energies (6 atoms, 216 k-points, bands at 195 k-points, spin-polarised): 2.0 min on 16 vCPUs (AMD EPYC).", "Together these used 7.7 vCPU-hours."]}}